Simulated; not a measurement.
{"what": "Modifying a surface, as before an etch: added HF, on Si(100)-(2×1), with one H on each dimer atom", "coverage": "3 HF molecules in the cell, which is 2.5 per nm², or 3/8 for each (1×1) cell of the unreconstructed face", "series": "The coverage changes, through 1, 2, 3, 4 and 6 in the cell.", "method": "Plane-wave PAW DFT in our DFT code, with a smooth cutoff centred on 570 eV, a Γ-centred 3×3 mesh, a dipole correction, and Gaussian smearing of 0.02 eV, extrapolated to zero. Slabs and gases were relaxed in r²SCAN+rVV10. RPBE, rev-vdW-DF2 and HSE06 are single points on the r²SCAN+rVV10 structures and lattice, and of those only rev-vdW-DF2 has dispersion. The cell keeps the untreated lattice, so a modified layer can be strained. Energies have no zero-point, thermal or spin–orbit terms, and none is a barrier. Each slab's energy had a search for lower electronic states, spin-polarised ones included (a lighter one in HSE06). Each gas is the lowest of a few shapes, in each functional's own lowest spin, which needn't be the measured ground state.", "starting_surface": "H₂₄Si₅₆, over 118.2 Å². The slab was cut from the bulk crystal, with 7 atomic layers and an H-capped back. The lowest 2 layers and their H are held. This is the flat monohydride, whereas a wafer that was last cleaned in HF is rougher and richer in H.", "search": "Basin hopping with short anneals, on the learned potentials PET-MAD-XS and PET-MAD-S (1.6), which have no spin, tried 4,698 structures, with the added atoms on the surface, in its bonds and beneath it. From the lowest, 200 more were tried on another learned potential. The lowest structures on like materials, at a neighbouring coverage (after a further search) and with other added elements were also tried here, first on a learned potential. The structure shown was missed by this coverage's own search, and found by a further search from a neighbouring coverage's lowest. The surface's own atoms could move, but none was added or lost. A structure didn't count if a molecule had come off (but for a hydride that hydrogen bonds hold), if two like added atoms had bonded, if one lay among the held atoms, or if it stood over 6 Å above the starting top. DFT calculated 22 of them and relaxed 14, with PET-MAD-S choosing the optimiser's steps. The lowest in this cell needn't be the real surface's form, nor one that it can reach.", "known_errors": "This kind's check against measurements passed for structures, and missed for energies and levels. In r²SCAN+rVV10, 25 bond lengths of adatoms on metals, Si and Ge were off by a mean 1.3% (0.03 Å), and the commonest site was right in all 30 layers, though for I on Ni(100) the lowest structure was a rebuilt one, and not the measured overlayer. It overbound H, O, Cl and I on metals by a mean 12% of the bond to the free atom (0.41 eV in 14 cases, against a mark of 8%), and by 28% in the four with a halogen. On those 14, rev-vdW-DF2 erred by 12% and RPBE by 5%. They take the lowest calculated coverage, which can be below the measured one. In r²SCAN+rVV10, eight changes of a work function, ionisation energy or electron affinity were off by a mean 38% (0.51 eV, against a mark of 25%), and 11 of 12 measured signs were right. The largest error was 87% (2.6 eV), for O on diamond, where the search found a rebuilt layer that the real surface needn't have. No binding energy was checked on a semiconductor. Against nine measured enthalpies of reactions among main-group gases, the bare electronic energies were off by a mean 2% (0.16 eV) in r²SCAN+rVV10, 8% in RPBE, 5% in rev-vdW-DF2 and 2% in HSE06. Against four of tungsten's fluorides, which also lack spin–orbit coupling, r²SCAN+rVV10 overbound by a mean 7% (0.9 eV). Removal energies haven't been checked against measurements, and aren't etch rates. They can jump by several eV between coverages, with how well the hole heals. Of about 1,600 whose remaining atoms another calculation also reached, a fifth were over 10% lower with the rest in its lowest known form. RPBE's removal energies can be far below the others'. In one test each on Si, TiN and HfO₂, relaxing the slabs in RPBE at its own volume raised them by 1, 5 and 19% (up to 0.65 eV), which closed under a fifth of that difference. A second search, twice as hard and from another seed, ended over 0.05 eV a cell above or below the first in 3 of 78 plain overlayers, and in 33 of 76 rebuilt layers. Those 33 differed by a median 3% of the mean reaction energy (0.04 eV), and four by over 10%. On the same structures and one k-point, VASP differed from our DFT code by a mean 0.7% in both 173 reaction energies (0.01 eV) and 100 removal energies (0.03 eV). Lower structures can still have been missed. A rebuilt layer's shift of levels depends on the structure that its search ended in, which all the methods share. In 76 such layers a second search moved it by a mean 22% (0.24 eV) in r²SCAN+rVV10, and by up to 2 eV, with a change of sign. It moved 78 plain overlayers' shifts by a mean 4%, and seven of those by 0.05 to 0.5 eV.", "lowest_structure_in_r²SCAN+rVV10": "Back bonds broken in the cell: 3. Added atoms that lie beneath a neighbour: 0. Atoms other than H, N, O, S and halogens that lie over 1.2 Å from the starting places that they best match: 1 Si (up to 4.6 Å; 1 lifted by over 1.5 Å, and at most 2.0). Still whole: 0 of the 3 HF.", "reaction_energies_eV (negative is downhill)": [{"reaction": "HF(g) → HF(surface, split or whole)", "mean_from_the_starting_surface": {"r²SCAN+rVV10": -1.42, "RPBE": -0.96, "rev-vdW-DF2": -1.29, "HSE06": -1.17}, "methods_on_its_sign": "they agree", "mean_from_2_to_3_in_the_cell": {"r²SCAN+rVV10": -1.36, "RPBE": -1.09, "rev-vdW-DF2": -1.21, "HSE06": -1.23}}], "taking_off_an_atom": {"about": "The energy to take one atom of the surface into the gas, alone or with ligands from within 5 Å. PET-MAD-S ranked up to 12 unlike atoms that have enough within that reach, mostly with only their own and the nearest others, and DFT relaxed what the easiest of those left behind. That had no further search, so each value is an upper bound on its reaction's energy in this cell. A lone atom was taken from a modified site. Bonds and moves are net changes, since a like atom can drop into the hole. Only these products were tried.", "from_this_surface": [{"leaves_as": "SiF₃(g)", "its_unpaired_electrons_in_r²SCAN+rVV10": 1, "energy_eV": {"r²SCAN+rVV10": 3.27, "RPBE": 2.7, "rev-vdW-DF2": 3.23, "HSE06": 3.09}, "methods_on_the_sign": "they agree", "bonds_cut": {"Si–Si": 1}, "its_ligands": "It had 3 of its 3 ligands already.", "atoms_tried": 2, "largest_move_of_the_rest_Å": 0.69, "with_the_rest_in_its_lowest_known_form": {"about": "Another calculation reached a lower structure of the remaining atoms, by taking SiF₃ off the surface with added HF (3 in the cell), in another structure of that surface. Getting there from this one may take several hops, which weren't calculated.", "energy_eV": {"r²SCAN+rVV10": 2.93, "RPBE": 2.32, "rev-vdW-DF2": 2.87, "HSE06": 2.76}}}, {"leaves_as": "SiF₂(g)", "its_unpaired_electrons_in_r²SCAN+rVV10": 0, "energy_eV": {"r²SCAN+rVV10": 2.2, "RPBE": 1.42, "rev-vdW-DF2": 1.79, "HSE06": 1.85}, "methods_on_the_sign": "they agree", "bonds_cut": {"Si–Si": 1, "Si–F": 1}, "net_bonds_gained_by_the_rest": {"Si–F": 1}, "its_ligands": "It had 2 of its 2 ligands already.", "atoms_tried": 5, "largest_move_of_the_rest_Å": 1.79}], "from_the_starting_surface": [{"leaves_as": "SiH(g)", "its_unpaired_electrons_in_r²SCAN+rVV10": 1, "energy_eV": {"r²SCAN+rVV10": 6.92, "RPBE": 6.04, "rev-vdW-DF2": 6.48, "HSE06": 6.86}, "methods_on_the_sign": "they agree", "bonds_cut": {"Si–Si": 3}, "its_ligands": "It had 1 of its 1 ligand already.", "atoms_tried": 3, "largest_move_of_the_rest_Å": 1.04, "with_the_rest_in_its_lowest_known_form": {"about": "Another calculation reached a lower structure of the remaining atoms, by taking SiI off the surface with H replaced by I (1 in the cell). Getting there from this one may take several hops, which weren't calculated.", "energy_eV": {"r²SCAN+rVV10": 6.76, "RPBE": 5.9, "rev-vdW-DF2": 6.31, "HSE06": 6.73}}}]}, "the_modified_layer": {"about": "All in r²SCAN+rVV10, as means over each group. For the surface's own atoms, two numbers are the values before and after the modification. Bonds are judged by distance. A back bond joins two of the starting surface's atoms, other than H and terminal groups, and counts as broken once it's 25% longer or another atom has gone into it. ICOHP (more negative for a stronger covalent bond, and not a bond energy) and the bond order ICOBI come from our DFT code's own, still provisional projection, and compare only between bonds of the same elements. Bader's charges are left out where their basins are in doubt. Löwdin's depend on the projection, and show only trends.", "added_atoms": [{"atoms": "3 F, bonded to 1 Si", "height_over_those_Å": 0.51, "Bader_charge_e": -0.87, "Löwdin_charge_e": -0.47, "F–Si": {"length_Å": 1.582, "ICOHP_eV": -8.67, "ICOBI": 0.68}}, {"atoms": "3 H, bonded to 1 Si", "height_over_those_Å": 0.7, "Bader_charge_e": -0.66, "Löwdin_charge_e": -0.06, "H–Si": {"length_Å": 1.488, "ICOHP_eV": -6.06, "ICOBI": 0.94}}], "lowest_and_highest_added_atom_over_the_starting_top_Å": [-1.65, 1.92], "mean_distance_to_the_nearest_like_added_atom_Å": {"H": 4.13, "F": 2.53}, "the_surface's_atoms": [{"atoms": "1 lifted Si, bonded to 3 F of the added atoms", "rise_Å": 2.02, "Bader_charge_e": [0.68, 2.09], "change_of_Löwdin_charge_e": 1.55, "back_bonds_an_atom": {"before": 3.0, "kept": 1.0, "broken": 2.0}, "kept_back_bonds": {"to": "Si", "length_Å": [2.408, 2.326], "ICOHP_eV": [-5.06, -6.22], "ICOBI": [0.921, 0.89]}}, {"atoms": "3 Si, bonded to 1 H of the added atoms", "rise_Å": 0.1, "Bader_charge_e": [0.45, 1.15], "change_of_Löwdin_charge_e": 0.11, "back_bonds_an_atom": {"before": 3.3, "kept": 2.3, "broken": 1.0}, "kept_back_bonds": {"to": "Si", "length_Å": [2.358, 2.342], "ICOHP_eV": [-5.46, -5.58], "ICOBI": [0.934, 0.952]}}], "broken_back_bonds_in_the_cell": 3}, "levels_eV": {"about": "The edges are the highest filled and lowest empty levels on the mesh, from the vacuum over the top face. The whole slab's are often states of its untreated back, so the upper half's take only levels with a third or more of their weight above about the starting slab's middle, and can jump by 1 eV or more as a level crosses that share. They are a thin slab's, which may be surface states, and aren't the bulk's ionisation energy or electron affinity.", "edges": {"r²SCAN+rVV10": {"before": {"whole_slab": [-5.22, -3.77], "upper_half": [-5.22, -3.77]}, "after": {"whole_slab": [-5.64, -4.04], "upper_half": [-5.64, -4.04]}}, "HSE06": {"before": {"whole_slab": [-5.46, -3.59], "upper_half": [-5.46, -3.59]}, "after": {"whole_slab": [-5.91, -3.88], "upper_half": [-5.91, -3.88]}}}, "rise_of_the_vacuum_level_over_the_held_atoms'_potential": {"r²SCAN+rVV10": 0.39, "RPBE": 0.37, "rev-vdW-DF2": 0.38, "HSE06": 0.41}}, "other_structures": {"others_that_r²SCAN+rVV10_relaxed_to_within_0.01_to_0.2_eV_a_cell": 2}, "structure": {"about": "Relaxed in r²SCAN+rVV10, in Cartesian Å, and without its 48 deepest atoms.", "cell": [[10.872, 0.0, 0.0], [0.0, 10.872, 0.0], [0.0, 0.0, 30.0]], "added": ["F 5.30 8.14 14.26", "F 4.99 10.38 13.12", "F 3.13 8.64 13.05", "H 7.10 1.12 11.66", "H 1.17 7.13 11.64", "H 8.80 6.06 10.69"], "others": ["Si 4.70 8.83 12.97", "H 2.54 0.22 12.35", "H 2.83 5.28 12.34", "H 5.25 2.81 12.34", "H 0.12 2.62 12.32", "H 10.36 8.75 12.22", "H 8.71 10.29 12.21", "H 6.64 6.99 11.56", "Si 0.19 8.10 11.08", "Si 8.05 0.12 11.08", "Si 5.63 7.95 11.03", "Si 4.87 3.18 10.95", "Si 3.20 4.92 10.95", "Si 2.18 0.54 10.94", "Si 0.48 2.24 10.93", "H 7.47 4.82 10.70", "Si 9.60 6.87 9.74", "Si 6.80 9.53 9.74", "Si 1.35 9.59 9.73", "Si 4.10 6.73 9.73", "Si 9.55 1.32 9.72", "Si 6.68 4.04 9.72", "Si 3.96 1.43 9.71", "Si 1.43 4.01 9.70", "Si 2.73 8.17 8.43", "Si 5.39 0.02 8.43", "Si 8.15 2.71 8.43", "Si 0.02 5.42 8.42", "Si 8.17 8.17 8.38", "Si 10.83 10.83 8.30", "Si 5.47 5.46 8.30", "Si 2.71 2.72 8.22"]}, "run_times": ["r²SCAN+rVV10 relaxation of the starting surface in our DFT code, with other functionals' single points (80 atoms): 309 s on 16 vCPUs (AMD EPYC).", "r²SCAN+rVV10 relaxations of a gas in our DFT code, with other functionals' single points, 4 runs (2 to 4 atoms): 303 to 1,851 s each on 8 vCPUs (AMD EPYC).", "relaxations with the treatment undone, on the learned potential PET-MAD-S (1.6): 23 s on 16 vCPUs (Intel Xeon 6975P-C).", "r²SCAN+rVV10 relaxations of the surfaces that products leave behind, in our DFT code, with other functionals' single points, 2 runs (78 to 82 atoms): 731 to 1,696 s each on 16 vCPUs (AMD EPYC, Intel Xeon 6975P-C).", "HSE06 single points in our DFT code, from r²SCAN+rVV10's states (80 atoms): 49 s on one H200.", "a look for atoms to remove, on the learned potential PET-MAD-S (1.6), 2 runs: 27 to 41 s each on 16 vCPUs (AMD EPYC, AMD EPYC 9755).", "basin hopping on the learned potentials PET-MAD-XS and PET-MAD-S (1.6), 3 runs (86 atoms): 722 to 1,069 s each on 16 vCPUs (AMD EPYC, Intel Xeon).", "random changes to structures, with no calculation: 7 s on 4 vCPUs (AMD EPYC).", "relaxations with a learned potential, and not DFT, 4 runs (86 atoms): 1 to 27 s each on one shared H100.", "r²SCAN+rVV10 relaxations of a coverage's candidates in our DFT code, with other functionals' single points, 2 runs (86 atoms): 728 to 1,589 s each on 16 vCPUs (AMD EPYC, AMD EPYC 9755).", "HSE06 single points in our DFT code, from r²SCAN+rVV10's states (86 atoms): 62 s on one H100."]}